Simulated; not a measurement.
{"formula": "Sr2NdSbO6", "space_group": "P2_1/c", "property": "orbital make-up of the electronic states", "method": {"name": "r²SCAN, with Löwdin's projections of the states", "program": "our DFT code", "known_error": "In our tests on 61 crystals, our DFT code and VASP agreed within 0.05 eV on a centre and 1 point on a share nine times in ten, but another choice of orbitals often changes a share by 10 to 60% of itself, and typically moves a centre by 0.1 eV, or by 0.3 for an early metal's d and 0.7 for a metal's p."}, "notes": ["Our DFT code projects the states on free atoms' orbitals, made orthogonal by Löwdin's method, and our own script averages over energy, so counts and shares are approximate.", "A shell's centre is the mean energy of the middle 80% of its filled states, over all its element's atoms, and its marks are the means around their 10% and 90% points. Its count includes its share of the bonds, so a formally empty shell has one too.", "What a shell has below the lowest energy that is counted, as in the 2s bands of N, O and F, is left out, so its count can be short.", "Energies are from the valence-band top, and states are counted down to −12 eV, or −17 for Sb 5s. A shell may have gaps between its marks, so its centre is a mean and needn't be a level. Weight in a distant band can pull a mark far out, and the centre too.", "The shares of the highest filled and the lowest empty state are means over any states that are degenerate with them. Those within 0.3 eV can differ, since a flatter band nearby can outweigh that state.", "The rest of the states lies in shells that aren't named, such as most elements' outer s, or in no orbital, as between the atoms. Most metals' empty p shells aren't projected on, so their neighbours' counts and shares take in part of that weight.", "The empty d shell of Sr is projected on for the shares, and not for the counts.", "The d shells of Sr and Nd are wide enough to take in part of the neighbours' states, so their weight in the filled states can be too high.", "These states are calculated without spin–orbit coupling, which would split Sb 5p.", "The remaining notes are on the crystal's structure and ground state.", "Nd is calculated as trivalent, with its 4f electrons held in the core, so their moment and levels are left out. Its PAW file is pslibrary's, regenerated with an added f projector that was set by agreement with VASP.", "The gap in r²SCAN is usually too narrow, but the 4f levels that are left out, above all Pr's and Tb's, can really lie inside a wide gap, and make the real one narrower still.", "The ground state's values with spin–orbit coupling are our DFT code's without it, plus the changes that VASP finds in r²SCAN, since our DFT code can't add it with our PAW files that hold 4f electrons in the core."], "caution": "The crystal's structure or ground state is in some doubt; see the notes after the results.", "values": {"filled_shells": {"Nd 5d": {"electrons_per_atom": 1.3, "centre_eV": -2.13, "lower_mark_eV": -4.3, "upper_mark_eV": -0.9}, "Sb 5s": {"electrons_per_atom": 0.7, "centre_eV": -6.94, "lower_mark_eV": -10.5, "upper_mark_eV": -6.7}, "Sb 5p": {"electrons_per_atom": 1.1, "centre_eV": -3.75, "lower_mark_eV": -4.1, "upper_mark_eV": -3.2}, "O 2p": {"electrons_per_atom": 5.1, "centre_eV": -1.46, "lower_mark_eV": -3.9, "upper_mark_eV": -0.3}}, "shares_within_0.3_eV_of_the_valence_band_top_percent": {"O 2p": 95, "Sr 4d": 2, "Nd 5d": 1, "the rest": 2}, "shares_within_0.3_eV_of_the_conduction_band_bottom_percent": {"Sb 5s": 29, "Nd 5d": 27, "O 2p": 19, "Sr 4d": 6, "the rest": 19}, "shares_of_the_highest_filled_state_percent": {"O 2p": 96, "Sr 4d": 1, "the rest": 2}, "shares_of_the_lowest_empty_state_percent": {"Nd 5d": 34, "Sb 5s": 32, "O 2p": 17, "Sr 4d": 7, "the rest": 9}}, "structure": {"cell": {"a": 5.883, "b": 6, "c": 10.21, "beta": 124.8}, "sites": [["Sr", "4e", 0.2612, 0.0418, 0.75], ["Nd", "2a", 0, 0, 0], ["Sb", "2d", 0.5, 0, 0.5], ["O", "4e", 0.1817, 0.0314, 0.2716], ["O", "4e", 0.2735, 0.6894, 0.045], ["O", "4e", 0.3669, 0.2281, 0.0513]], "relaxed_in": "r²SCAN", "starting_structure": "a calculated one from the Open Quantum Materials Database"}, "ground_state": {"method": "r²SCAN", "program": "our DFT code", "energy_above_hull_meV_per_atom": 0, "magnetic_order_without_4f_moments": "none"}, "notes_on_the_results": {"notes": ["The remaining notes are on the crystal's structure and ground state.", "Learned potentials relaxed some other structures of this formula and put them higher, and DFT didn't calculate them, so one may still be lower."]}, "run_times": {"this_property": ["Our DFT code, r²SCAN single point with density of states, 2 runs (20 atoms, 60 k-points, 630-point k-mesh for the density of states): 40 s each on 16 vCPUs (AMD EPYC).", "Of these, the runs added for the analysis of the shells (methods run: r²SCAN) used 11 vCPU-minutes.", "Of these, the runs added for the analysis of the band edges (methods run: r²SCAN) used 11 vCPU-minutes.", "A calculation may also rest on runs that weren't added for it."]}}